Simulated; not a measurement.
{"formula": "CeAuGe", "space_group": "P6_3mc", "property": "electric field gradients and quadrupole couplings", "method": {"name": "r²SCAN", "program": "dft", "known_error": "These runs use the DFT code's usual PAW data, as the ground state did."}, "notes": ["The gradients are for atoms at rest. Vzz is the tensor's principal value of largest size. A coupling is the size of eQVzz/h, for the isotope's tabulated quadrupole moment Q (Stone, IAEA, INDC(NDS)-0833, 2021).", "Spin–orbit coupling is left out, which can move the gradients at and beside Ce and Au. In our tests it moved some heavy elements' by next to nothing, and Bi's in Bi₂Se₃ by over half.", "The gradients are those of the magnetic state, whose order, uneven filling of the orbitals or slight distortion can give a site a gradient or an asymmetry that the structure's symmetry forbids. Where it makes a site's atoms differ, the largest is given. An NQR line leaves out the hyperfine field of that order, which would split it.", "The remaining notes are on the crystal's structure and ground state.", "r²SCAN leaves the 4f electron of trivalent Ce at the Fermi level, which can make an insulator a metal. A partly filled 4f shell has several states in r²SCAN, and a calculation can end in one that is up to 0.1 eV per atom above the lowest.", "r²SCAN can give a metal moments that are too large, or that the real one lacks, and can choose the wrong order."], "caution": "Some of these results are doubtful; see the notes after them.", "structure": {"cell": {"a": 4.47, "c": 8.046}, "sites": [["Ce", "2a", 0, 0, 0], ["Au", "2b", "1/3", "2/3", 0.2355], ["Ge", "2b", "1/3", "2/3", 0.7744]], "relaxed_in": "r²SCAN", "starting_structure": "a measured one from the Crystallography Open Database"}, "values": {"sites": {"Ce": {"Vzz_1e21_V_per_m2": null}, "Au": {"Vzz_1e21_V_per_m2": 40.1, "asymmetry": 0.0, "Vzz_axis": "along c", "isotope": "197Au", "quadrupole_coupling_size_MHz": 530, "highest_NQR_line_MHz": 265}, "Ge": {"Vzz_1e21_V_per_m2": -3.71, "asymmetry": 0.01, "isotope": "73Ge", "quadrupole_coupling_size_MHz": 17.6, "highest_NQR_line_MHz": 2.93}}}, "ground_state": {"method": "r²SCAN", "program": "dft", "energy_above_hull_meV_per_atom": 0, "magnetic_order": "antiferromagnetic", "kind_of_order_is_decided_in_this_method": false}, "notes_on_the_results": {"notes": ["In 10²¹ V/m², Vzz comes out as −1.04 (asymmetry 0.22) at Ce. That isn't given as a value, since the f shell may be partly filled, and this calculation can't be relied on for which of its orbitals are filled.", "By Löwdin's projections in the DFT code, Au's d orbitals hold 9.55 electrons, and dxy + dx²−y² − (dxz + dyz)/2 − dz² is −0.07, with z along the axis of Vzz. These counts move charge from anions to cations, so they compare only between sites with like neighbours, and to about 0.03 electron. A positive imbalance makes Vzz more positive, but uneven p orbitals, which aren't counted, often outweigh it.", "The gradient at Au is less sure than the known error says. Those of linear gold(I) were 11 to 38% too small, and those of square-planar gold(III) up to 1.9 mm/s off, most of all where the measured one is near zero.", "At Ge, a coarser mesh of k-points may change the gradient by up to a quarter, or by 0.04 × 10²¹ V/m² where it is small.", "The remaining notes are on the crystal's structure and ground state.", "The magnetic order is undecided, since the states that were compared may fill their orbitals differently."]}, "run_times": {"this_property": ["r²SCAN single point with electric field gradients (12 atoms, 686 k-points, spin-polarised): 95 s on 16 vCPUs (Intel Xeon).", "r²SCAN single point with electric field gradients on a coarser k-mesh as a check (12 atoms, 320 k-points, spin-polarised): 3.5 min on 4 vCPUs (Intel Xeon).", "r²SCAN single point (12 atoms, 432 k-points, spin-polarised): 2.7 min on 16 vCPUs (AMD EPYC).", "Together these used 83 vCPU-minutes."]}}